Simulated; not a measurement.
{"material": "amorphous Hf₀.₈Ge₀.₂O₂ on Si", "family": "amorphous insulators on silicon, germanium and other cubic channels", "design": {"channel": "Si", "host": "Hf", "guest": "Ge", "share": 0.2, "nitrogen": 0}, "what": "one periodic stack of amorphous Hf₀.₈Ge₀.₂O₂ and Si(001), with two interfaces", "formula": "Hf32Ge8O96Si88", "method": "A stack is periodic, with two abrupt interfaces on Si(001), and has no native oxide, interlayer, hydrogen or fixed charge. The insulator has just enough extra anions to take the electrons of the faces' cut bonds. The insulator was melted and quenched between the faces by the learned potential PET-MAD, with every mass set to 25 u, under restraints that keep the channel whole, its back bonds free of anions, the anions apart and the film unpolarised. Then r²SCAN relaxed it for up to about eight steps at one k-point, with the channel's inner planes held, and lined up the two sides by the potentials at their atoms. The insulator's edges are medians over 6 cells of the glass alone, which PET-MAD quenched and r²SCAN relaxed. They are from PBE0 with 1/ε∞ of exact exchange, in one snapshot of PET-MAD's zero-point and 300 K vibrations. The channel's edges are HSE06's at r²SCAN's lattice, with the valence edge raised as spin–orbit coupling raises r²SCAN's. The code is our DFT code, but for the channel's lattice and spin–orbit shift and the glass's ε∞, which are VASP's.", "check_against_measurements": {"summary": "This method failed its check, against internal photoemission from one group on 12 channels and photoemission from seven groups on silicon. Between channels, a change in the insulator's conduction edge over the channel's valence edge was 0.68 eV off (root mean square), where 0.5 was allowed and predicting no change gives 0.70. A change of insulator was 0.69 eV off for electrons, against 0.64, and 0.87 for holes, against 0.92. Without silica, both were about twice as far off as predicting no change. Against internal photoemission, the conduction edges of insulators other than silica lay 0.5 eV too low on silicon, on average, and 0.5 eV too high on germanium. Barriers for holes were 0.7 eV too high on average, and Al₂O₃'s and HfO₂'s on silicon 0.9 to 2.3 eV too high. Nine of the alloy channels weren't compared, SiGe among them. The channel's gap, which the barrier for electrons subtracts, is unchecked, as are the density, the permittivity and the bonds.", "properties": {}}, "caveats": ["The potential feels no long-range field, and it sets where the ions near the interface end up, and so the interface's dipole. Melting eight pairs again in r²SCAN moved their mean barriers by up to 0.7 eV, and the standard errors leave that out.", "A stack has a gap if r²SCAN gives it over 0.3 eV at its one k-point. The others are averaged in, and the mean is unsound if they are the majority.", "By our own rule, a cell is partly crystallised if its cations' strongest Bragg peak is over half a perfect crystal's. Glassy ones have 0.15 to 0.4 of it, and some lie between.", "The hybrid's gaps of these glasses can miss those of real films by about 2 eV either way. Silica's is 9.9 eV against a measured 8.9 (Afanas'ev and Stesmans, 2000)."], "against_photoemission": "This very pair wasn't compared. In the check's HfO₂ on Si, the insulator's conduction edge over the channel's valence edge is 0.65 eV below the median of 3 series of measurements (whose values span 0.1 eV), and the barrier for holes is 1.12 eV above the median of 6 series of measurements (whose values span 0.6 eV). In the check's Hf₀.₉Si₀.₁O₂ on Si, the insulator's conduction edge over the channel's valence edge is 0.25 eV below one group's measured value, and the barrier for holes is 0.63 eV above one group's measured value. This design may miss by another amount.", "this_stack": {"electron_barrier_ev": 1.305, "hole_barrier_ev": 3.648, "r2scan_gap_at_one_k_point_ev": 1.288}, "mean_of_all_stacks": {"electron_barrier_ev": 1.753, "hole_barrier_ev": 3.199, "percent_with_a_gap": 60.0}, "partly_crystallised": false, "strongest_bragg_peak_of_the_cations": 0.416, "mean_atom_of_the_channel_faces": {"bonds_to_insulator_anions": 2.0, "bonds_to_insulator_cations": 0.0, "bonds_along_the_face": 0.0, "share_with_under_four_bonds": 0.0}, "largest_force_left_ev_angstrom": 0.068, "quench_ps": 14.1, "structure_from_learned_potential": {"lattice_angstrom": [[10.88, 0.0, 0.0], [0.0, 10.88, 0.0], [0.0, 0.0, 31.74]], "sites_fractional": [["Si", 0.9528, 0.9519, 0.4306], ["Si", 0.2579, 0.2425, 0.4341], ["Si", 0.969, 0.4875, 0.4286], ["Si", 0.2675, 0.7872, 0.4246], ["Si", 0.4721, 0.005, 0.4272], ["Si", 0.7739, 0.2692, 0.4305], ["Si", 0.545, 0.55, 0.4327], ["Si", 0.7461, 0.7517, 0.4164], ["Si", 0.1248, 0.3737, 0.3924], ["Si", 0.3717, 0.1382, 0.3821], ["Si", 0.1157, 0.8796, 0.3833], ["Si", 0.382, 0.6322, 0.3899], ["Si", 0.6272, 0.3828, 0.3903], ["Si", 0.8751, 0.121, 0.389], ["Si", 0.6132, 0.8874, 0.3844], ["Si", 0.8743, 0.6201, 0.38], ["Si", 0.0035, 0.2484, 0.3457], ["Si", 0.2474, 0.0041, 0.342], ["Si", 0.0014, 0.7483, 0.3408], ["Si", 0.2508, 0.5006, 0.3472], ["Si", 0.5058, 0.2586, 0.3435], ["Si", 0.7489, 0.0048, 0.3432], ["Si", 0.4974, 0.7521, 0.3425], ["Si", 0.7459, 0.4951, 0.3413], ["Si", 0.125, 0.125, 0.2999], ["Si", 0.375, 0.375, 0.2999], ["Si", 0.125, 0.625, 0.2999], ["Si", 0.375, 0.875, 0.2999], ["Si", 0.625, 0.125, 0.2999], ["Si", 0.875, 0.375, 0.2999], ["Si", 0.625, 0.625, 0.2999], ["Si", 0.875, 0.875, 0.2999], ["Si", 0.0, 0.0, 0.2571], ["Si", 0.25, 0.25, 0.2571], ["Si", 0.0, 0.5, 0.2571], ["Si", 0.25, 0.75, 0.2571], ["Si", 0.5, 0.0, 0.2571], ["Si", 0.75, 0.25, 0.2571], ["Si", 0.5, 0.5, 0.2571], ["Si", 0.75, 0.75, 0.2571], ["Si", 0.125, 0.375, 0.2142], ["Si", 0.375, 0.125, 0.2142], ["Si", 0.125, 0.875, 0.2142], ["Si", 0.375, 0.625, 0.2142], ["Si", 0.625, 0.375, 0.2142], ["Si", 0.875, 0.125, 0.2142], ["Si", 0.625, 0.875, 0.2142], ["Si", 0.875, 0.625, 0.2142], ["Si", 0.0, 0.25, 0.1714], ["Si", 0.25, 0.0, 0.1714], ["Si", 0.0, 0.75, 0.1714], ["Si", 0.25, 0.5, 0.1714], ["Si", 0.5, 0.25, 0.1714], ["Si", 0.75, 0.0, 0.1714], ["Si", 0.5, 0.75, 0.1714], ["Si", 0.75, 0.5, 0.1714], ["Si", 0.125, 0.125, 0.1285], ["Si", 0.375, 0.375, 0.1285], ["Si", 0.125, 0.625, 0.1285], ["Si", 0.375, 0.875, 0.1285], ["Si", 0.625, 0.125, 0.1285], ["Si", 0.875, 0.375, 0.1285], ["Si", 0.625, 0.625, 0.1285], ["Si", 0.875, 0.875, 0.1285], ["Si", 0.0044, 0.994, 0.0836], ["Si", 0.2517, 0.2481, 0.0825], ["Si", 0.0091, 0.4948, 0.083], ["Si", 0.248, 0.75, 0.0855], ["Si", 0.501, 0.9954, 0.0861], ["Si", 0.7512, 0.249, 0.0866], ["Si", 0.5002, 0.499, 0.0844], ["Si", 0.7558, 0.7443, 0.0832], ["Si", 0.136, 0.3736, 0.035], ["Si", 0.3734, 0.1111, 0.0415], ["Si", 0.1239, 0.8614, 0.0378], ["Si", 0.3768, 0.6314, 0.043], ["Si", 0.6222, 0.3657, 0.0424], ["Si", 0.8803, 0.1275, 0.0443], ["Si", 0.6256, 0.8712, 0.0427], ["Si", 0.8859, 0.6182, 0.0385], ["Si", 0.9769, 0.2655, 0.9965], ["Si", 0.2639, 0.97, 0.9953], ["Si", 0.0355, 0.7074, 0.9897], ["Si", 0.2607, 0.5212, 0.9933], ["Si", 0.5274, 0.2059, 0.0008], ["Si", 0.742, 0.0123, 0.0042], ["Si", 0.4795, 0.7735, 0.9978], ["Si", 0.7694, 0.4702, 0.0022], ["O", 0.9419, 0.4975, 0.9149], ["Hf", 0.1864, 0.9621, 0.4872], ["O", 0.8451, 0.8473, 0.4388], ["Hf", 0.5196, 0.8248, 0.7576], ["O", 0.1985, 0.7023, 0.8663], ["O", 0.2419, 0.6313, 0.6136], ["O", 0.1042, 0.4502, 0.5391], ["Ge", 0.0331, 0.0077, 0.6588], ["Hf", 0.7216, 0.9712, 0.6863], ["Hf", 0.0347, 0.297, 0.6788], ["O", 0.8304, 0.9579, 0.8012], ["O", 0.8648, 0.3632, 0.986], ["O", 0.9001, 0.9591, 0.6838], ["Hf", 0.1688, 0.1299, 0.7569], ["O", 0.052, 0.4496, 0.7263], ["Hf", 0.6262, 0.2903, 0.8446], ["Hf", 0.708, 0.6311, 0.7181], ["Hf", 0.0397, 0.6294, 0.8847], ["O", 0.5328, 0.2466, 0.7053], ["O", 0.732, 0.1607, 0.8164], ["O", 0.1762, 0.3046, 0.7846], ["Hf", 0.1816, 0.4643, 0.5949], ["O", 0.9395, 0.0117, 0.8853], ["O", 0.4666, 0.6566, 0.659], ["Hf", 0.5229, 0.4177, 0.7534], ["Hf", 0.0052, 0.9096, 0.8185], ["O", 0.8174, 0.9421, 0.9677], ["O", 0.9932, 0.1769, 0.7244], ["O", 0.0297, 0.1559, 0.6384], ["O", 0.0094, 0.9771, 0.477], ["Hf", 0.6686, 0.2927, 0.6634], ["O", 0.1031, 0.7011, 0.5458], ["O", 0.1763, 0.9293, 0.7775], ["O", 0.208, 0.126, 0.4606], ["Hf", 0.6539, 0.6277, 0.8251], ["O", 0.6783, 0.8142, 0.7208], ["O", 0.1926, 0.0145, 0.9533], ["O", 0.4761, 0.8546, 0.5884], ["O", 0.0159, 0.2035, 0.9526], ["O", 0.2281, 0.4627, 0.8652], ["O", 0.5633, 0.3032, 0.5275], ["O", 0.404, 0.088, 0.638], ["Hf", 0.8636, 0.1451, 0.7727], ["Ge", 0.9519, 0.3553, 0.8396], ["O", 0.7106, 0.5233, 0.9574], ["O", 0.624, 0.45, 0.8082], ["Hf", 0.3054, 0.9493, 0.8329], ["Ge", 0.1127, 0.5846, 0.5081], ["O", 0.8718, 0.3788, 0.443], ["Hf", 0.8627, 0.8717, 0.9126], ["O", 0.1613, 0.0062, 0.6949], ["O", 0.0651, 0.2617, 0.862], ["O", 0.3611, 0.4959, 0.955], ["O", 0.3783, 0.8767, 0.9818], ["O", 0.5309, 0.7013, 0.9568], ["Ge", 0.3104, 0.6844, 0.6625], ["O", 0.0243, 0.0883, 0.7974], ["O", 0.6125, 0.8043, 0.8126], ["O", 0.3526, 0.7749, 0.8002], ["O", 0.3588, 0.8191, 0.7206], ["O", 0.3559, 0.1182, 0.7274], ["Hf", 0.257, 0.2931, 0.8431], ["Hf", 0.5543, 0.4171, 0.5765], ["Ge", 0.6042, 0.1629, 0.5053], ["O", 0.4822, 0.6047, 0.8662], ["O", 0.2537, 0.5606, 0.4817], ["O", 0.7123, 0.1105, 0.7316], ["O", 0.9876, 0.7427, 0.9414], ["O", 0.6185, 0.0665, 0.5482], ["O", 0.6533, 0.6539, 0.4413], ["O", 0.987, 0.5165, 0.8309], ["O", 0.9012, 0.3237, 0.7885], ["O", 0.2269, 0.9444, 0.5462], ["O", 0.5479, 0.6302, 0.7566], ["O", 0.1789, 0.5897, 0.7829], ["Hf", 0.2287, 0.4398, 0.7446], ["O", 0.1904, 0.7832, 0.4685], ["O", 0.5337, 0.2494, 0.7823], ["Hf", 0.5524, 0.0135, 0.6029], ["O", 0.6225, 0.4063, 0.9], ["O", 0.6108, 0.1255, 0.8787], ["O", 0.7891, 0.6182, 0.7783], ["O", 0.0211, 0.4618, 0.6293], ["O", 0.37, 0.4566, 0.7907], ["Ge", 0.5327, 0.1209, 0.7461], ["O", 0.1472, 0.9587, 0.8613], ["Hf", 0.5801, 0.7209, 0.6155], ["O", 0.4215, 0.9739, 0.8785], ["Hf", 0.9691, 0.5747, 0.7666], ["O", 0.502, 0.3302, 0.6293], ["O", 0.2831, 0.8376, 0.6433], ["O", 0.3424, 0.3229, 0.4666], ["Hf", 0.4421, 0.1433, 0.9034], ["O", 0.708, 0.8809, 0.8845], ["O", 0.4406, 0.2849, 0.8612], ["Ge", 0.7832, 0.4726, 0.9064], ["O", 0.8118, 0.3464, 0.8683], ["O", 0.7306, 0.1958, 0.473], ["O", 0.6382, 0.1101, 0.9862], ["O", 0.2582, 0.179, 0.894], ["O", 0.3811, 0.4255, 0.7076], ["O", 0.2406, 0.3291, 0.6286], ["Hf", 0.3447, 0.9739, 0.6847], ["O", 0.2882, 0.1185, 0.8099], ["Hf", 0.3158, 0.595, 0.8361], ["Hf", 0.6684, 0.9845, 0.8362], ["O", 0.5238, 0.0005, 0.7873], ["O", 0.2029, 0.2714, 0.7063], ["O", 0.3583, 0.908, 0.4417], ["O", 0.6516, 0.4542, 0.7056], ["O", 0.9486, 0.77, 0.8602], ["O", 0.719, 0.407, 0.6122], ["O", 0.6671, 0.8884, 0.631], ["O", 0.528, 0.9811, 0.7076], ["O", 0.0193, 0.7561, 0.7702], ["O", 0.5, 0.5128, 0.4799], ["Hf", 0.1816, 0.8175, 0.5871], ["O", 0.0012, 0.5764, 0.4688], ["O", 0.0528, 0.9006, 0.6175], ["O", 0.7256, 0.646, 0.6496], ["O", 0.2191, 0.6341, 0.7039], ["O", 0.8491, 0.338, 0.6756], ["O", 0.884, 0.5881, 0.705], ["Hf", 0.5159, 0.5447, 0.9259], ["O", 0.3635, 0.4411, 0.5543], ["O", 0.4616, 0.2367, 0.9567], ["O", 0.7433, 0.6089, 0.878], ["O", 0.5807, 0.5939, 0.572], ["O", 0.6737, 0.1175, 0.6436], ["Ge", 0.3608, 0.4519, 0.4989], ["Hf", 0.8504, 0.5048, 0.6477], ["Hf", 0.0938, 0.1028, 0.908], ["O", 0.5088, 0.0804, 0.47], ["Hf", 0.3645, 0.2664, 0.6713], ["Hf", 0.2084, 0.7572, 0.7564], ["O", 0.1474, 0.6108, 0.9752]]}, "structure_after_r2scan": {"lattice_angstrom": [[10.88, 0.0, 0.0], [0.0, 10.88, 0.0], [0.0, 0.0, 31.74]], "sites_fractional": [["Si", 0.9543, 0.9507, 0.4325], ["Si", 0.2609, 0.2415, 0.4334], ["Si", 0.9736, 0.4911, 0.4306], ["Si", 0.2674, 0.7783, 0.4259], ["Si", 0.4704, 0.9994, 0.4268], ["Si", 0.7806, 0.2732, 0.4318], ["Si", 0.5537, 0.5495, 0.4332], ["Si", 0.749, 0.7521, 0.4176], ["Si", 0.1272, 0.3756, 0.3937], ["Si", 0.3726, 0.1352, 0.3821], ["Si", 0.117, 0.8762, 0.3851], ["Si", 0.3875, 0.6304, 0.3907], ["Si", 0.6322, 0.3825, 0.3908], ["Si", 0.878, 0.121, 0.3905], ["Si", 0.6147, 0.8852, 0.385], ["Si", 0.8762, 0.6201, 0.3811], ["Si", 0.0052, 0.2491, 0.3463], ["Si", 0.2464, 0.0019, 0.3423], ["Si", 0.0015, 0.7481, 0.3411], ["Si", 0.2528, 0.5006, 0.3474], ["Si", 0.507, 0.2582, 0.3437], ["Si", 0.7497, 0.0059, 0.3439], ["Si", 0.4988, 0.7524, 0.3424], ["Si", 0.748, 0.4964, 0.3414], ["Si", 0.125, 0.125, 0.2999], ["Si", 0.375, 0.375, 0.2999], ["Si", 0.125, 0.625, 0.2999], ["Si", 0.375, 0.875, 0.2999], ["Si", 0.625, 0.125, 0.2999], ["Si", 0.875, 0.375, 0.2999], ["Si", 0.625, 0.625, 0.2999], ["Si", 0.875, 0.875, 0.2999], ["Si", 0.0, 0.0, 0.2571], ["Si", 0.25, 0.25, 0.2571], ["Si", 0.0, 0.5, 0.2571], ["Si", 0.25, 0.75, 0.2571], ["Si", 0.5, 0.0, 0.2571], ["Si", 0.75, 0.25, 0.2571], ["Si", 0.5, 0.5, 0.2571], ["Si", 0.75, 0.75, 0.2571], ["Si", 0.125, 0.375, 0.2142], ["Si", 0.375, 0.125, 0.2142], ["Si", 0.125, 0.875, 0.2142], ["Si", 0.375, 0.625, 0.2142], ["Si", 0.625, 0.375, 0.2142], ["Si", 0.875, 0.125, 0.2142], ["Si", 0.625, 0.875, 0.2142], ["Si", 0.875, 0.625, 0.2142], ["Si", 0.0, 0.25, 0.1714], ["Si", 0.25, 0.0, 0.1714], ["Si", 0.0, 0.75, 0.1714], ["Si", 0.25, 0.5, 0.1714], ["Si", 0.5, 0.25, 0.1714], ["Si", 0.75, 0.0, 0.1714], ["Si", 0.5, 0.75, 0.1714], ["Si", 0.75, 0.5, 0.1714], ["Si", 0.125, 0.125, 0.1285], ["Si", 0.375, 0.375, 0.1285], ["Si", 0.125, 0.625, 0.1285], ["Si", 0.375, 0.875, 0.1285], ["Si", 0.625, 0.125, 0.1285], ["Si", 0.875, 0.375, 0.1285], ["Si", 0.625, 0.625, 0.1285], ["Si", 0.875, 0.875, 0.1285], ["Si", 0.0023, 0.9963, 0.0844], ["Si", 0.25, 0.2498, 0.0833], ["Si", 0.0062, 0.4977, 0.0835], ["Si", 0.246, 0.7516, 0.0863], ["Si", 0.4983, 0.9975, 0.0864], ["Si", 0.7495, 0.2506, 0.0866], ["Si", 0.4989, 0.5, 0.085], ["Si", 0.7535, 0.746, 0.084], ["Si", 0.134, 0.3775, 0.0367], ["Si", 0.3696, 0.1142, 0.0419], ["Si", 0.1194, 0.8638, 0.0392], ["Si", 0.3749, 0.6326, 0.0445], ["Si", 0.6177, 0.3672, 0.0423], ["Si", 0.8793, 0.1292, 0.0447], ["Si", 0.6227, 0.8717, 0.0439], ["Si", 0.8793, 0.6199, 0.0391], ["Si", 0.978, 0.27, 0.9988], ["Si", 0.2623, 0.9693, 0.9979], ["Si", 0.0271, 0.7121, 0.9925], ["Si", 0.2538, 0.5271, 0.9959], ["Si", 0.5219, 0.2091, 0.0011], ["Si", 0.7365, 0.0154, 0.0067], ["Si", 0.4767, 0.7734, 1.0], ["Si", 0.7659, 0.47, 0.0026], ["O", 0.9344, 0.4986, 0.9174], ["Hf", 0.1925, 0.9629, 0.4852], ["O", 0.8457, 0.8471, 0.4415], ["Hf", 0.5426, 0.8421, 0.7525], ["O", 0.1862, 0.6728, 0.8757], ["O", 0.288, 0.6302, 0.6169], ["O", 0.1179, 0.4673, 0.5338], ["Ge", 0.0529, 0.0162, 0.6519], ["Hf", 0.7341, 0.9874, 0.6801], ["Hf", 0.042, 0.3081, 0.6769], ["O", 0.8308, 0.9699, 0.8013], ["O", 0.8631, 0.3635, 0.9876], ["O", 0.9113, 0.9696, 0.6728], ["Hf", 0.1707, 0.1384, 0.7541], ["O", 0.0575, 0.4571, 0.7257], ["Hf", 0.6266, 0.301, 0.8416], ["Hf", 0.719, 0.6436, 0.7153], ["Hf", 0.016, 0.6396, 0.8875], ["O", 0.5385, 0.2552, 0.6996], ["O", 0.7272, 0.1695, 0.8135], ["O", 0.1874, 0.3126, 0.7838], ["Hf", 0.1916, 0.4892, 0.5892], ["O", 0.9398, 0.0282, 0.8916], ["O", 0.492, 0.6834, 0.6681], ["Hf", 0.5285, 0.4378, 0.7507], ["Hf", 0.0031, 0.9147, 0.816], ["O", 0.8084, 0.944, 0.9697], ["O", 0.996, 0.1919, 0.7232], ["O", 0.0432, 0.1687, 0.6363], ["O", 0.0133, 0.9722, 0.4791], ["Hf", 0.6743, 0.3091, 0.6594], ["O", 0.1666, 0.6893, 0.5514], ["O", 0.1765, 0.9377, 0.7767], ["O", 0.2059, 0.129, 0.4613], ["Hf", 0.6555, 0.6406, 0.8245], ["O", 0.7002, 0.8308, 0.7171], ["O", 0.1903, 0.0124, 0.9555], ["O", 0.4497, 0.8617, 0.5946], ["O", 0.0281, 0.2128, 0.9552], ["O", 0.2683, 0.4448, 0.8665], ["O", 0.5653, 0.2991, 0.5287], ["O", 0.3994, 0.0994, 0.6369], ["Hf", 0.8655, 0.1529, 0.7721], ["Ge", 0.9532, 0.3608, 0.8416], ["O", 0.7035, 0.5202, 0.9575], ["O", 0.6251, 0.4642, 0.8076], ["Hf", 0.3016, 0.9578, 0.8327], ["Ge", 0.1396, 0.6056, 0.5024], ["O", 0.8761, 0.3834, 0.4468], ["Hf", 0.8587, 0.8852, 0.914], ["O", 0.1674, 0.0223, 0.6938], ["O", 0.0695, 0.2683, 0.864], ["O", 0.3523, 0.5003, 0.957], ["O", 0.3767, 0.8775, 0.9835], ["O", 0.5271, 0.7011, 0.9584], ["Ge", 0.3315, 0.6826, 0.6671], ["O", 0.0274, 0.0967, 0.7958], ["O", 0.6099, 0.8168, 0.811], ["O", 0.3307, 0.7772, 0.809], ["O", 0.3679, 0.8423, 0.7296], ["O", 0.3645, 0.1274, 0.7267], ["Hf", 0.2573, 0.2812, 0.8427], ["Hf", 0.5583, 0.429, 0.5726], ["Ge", 0.6039, 0.1621, 0.5035], ["O", 0.4818, 0.6162, 0.8672], ["O", 0.2684, 0.5507, 0.4738], ["O", 0.724, 0.1228, 0.7263], ["O", 0.9751, 0.749, 0.9443], ["O", 0.6105, 0.064, 0.547], ["O", 0.6592, 0.6548, 0.4441], ["O", 0.986, 0.5209, 0.8329], ["O", 0.9065, 0.3293, 0.79], ["O", 0.2531, 0.9497, 0.5418], ["O", 0.5624, 0.6469, 0.7546], ["O", 0.1719, 0.5908, 0.785], ["Hf", 0.2358, 0.4499, 0.7436], ["O", 0.192, 0.7676, 0.4717], ["O", 0.5384, 0.2673, 0.7775], ["Hf", 0.5468, 0.0264, 0.6023], ["O", 0.616, 0.4166, 0.8972], ["O", 0.6287, 0.1421, 0.8816], ["O", 0.7944, 0.6276, 0.7775], ["O", 0.0305, 0.488, 0.6254], ["O", 0.3794, 0.4888, 0.7857], ["Ge", 0.539, 0.1368, 0.7413], ["O", 0.1437, 0.9556, 0.861], ["Hf", 0.5838, 0.7322, 0.6164], ["O", 0.4561, 0.9842, 0.8658], ["Hf", 0.9737, 0.577, 0.7673], ["O", 0.5064, 0.3468, 0.6258], ["O", 0.285, 0.8335, 0.6533], ["O", 0.356, 0.3117, 0.4661], ["Hf", 0.4568, 0.1434, 0.9019], ["O", 0.7075, 0.8908, 0.8838], ["O", 0.4458, 0.2731, 0.8577], ["Ge", 0.7761, 0.4765, 0.9062], ["O", 0.8107, 0.3501, 0.8687], ["O", 0.7343, 0.1983, 0.4741], ["O", 0.6323, 0.1116, 0.9882], ["O", 0.2686, 0.1536, 0.8902], ["O", 0.3878, 0.434, 0.7051], ["O", 0.2416, 0.3526, 0.627], ["Hf", 0.351, 0.9819, 0.6858], ["O", 0.2911, 0.1206, 0.8059], ["Hf", 0.3123, 0.5956, 0.8388], ["Hf", 0.6575, 0.9974, 0.8375], ["O", 0.5413, 0.0158, 0.7808], ["O", 0.2094, 0.2811, 0.7048], ["O", 0.3545, 0.9034, 0.4438], ["O", 0.6598, 0.466, 0.7033], ["O", 0.9442, 0.7889, 0.8609], ["O", 0.7232, 0.4245, 0.609], ["O", 0.6661, 0.9012, 0.6257], ["O", 0.5387, 0.9903, 0.7012], ["O", 0.0224, 0.7616, 0.7722], ["O", 0.514, 0.5064, 0.4809], ["Hf", 0.2431, 0.8276, 0.587], ["O", 0.0115, 0.5878, 0.4684], ["O", 0.1004, 0.9156, 0.6123], ["O", 0.7349, 0.6612, 0.6469], ["O", 0.2425, 0.6374, 0.7095], ["O", 0.857, 0.3517, 0.6708], ["O", 0.8921, 0.5959, 0.7032], ["Hf", 0.5058, 0.5475, 0.9267], ["O", 0.3697, 0.4477, 0.5515], ["O", 0.4614, 0.239, 0.9555], ["O", 0.7539, 0.6146, 0.8757], ["O", 0.574, 0.6095, 0.5728], ["O", 0.6738, 0.1312, 0.6389], ["Ge", 0.37, 0.4458, 0.4956], ["Hf", 0.8612, 0.5194, 0.6438], ["Hf", 0.0969, 0.1058, 0.9111], ["O", 0.5111, 0.0735, 0.4696], ["Hf", 0.3657, 0.2802, 0.6663], ["Hf", 0.2142, 0.7631, 0.76], ["O", 0.1402, 0.6173, 0.979]]}, "definitions": "The barrier for holes is the channel's valence edge less the insulator's, and that for electrons is the insulator's conduction edge less the channel's. By our own rule, the glass's valence edge passes over one filled level for every 20 anions, which in oxides usually puts it 0.2 to 0.7 eV under the highest, and with nitrogen can put it further. Its conduction edge passes over up to as many empty levels that are spread over fewer than ten atoms.", "run_times": ["r²SCAN and HSE06 on the channel's crystal in our DFT code (8 atoms): 26 s on 16 vCPUs (Intel Xeon).", "melt, quench and vibrations of the glass with PET-MAD, 6 runs (105 atoms): 1,122 to 1,193 s each on 4 vCPUs (Intel Xeon).", "r²SCAN relaxation of the glass in our DFT code, 6 runs (105 atoms): 299 to 1,637 s each on 16 vCPUs (Intel Xeon).", "levels of the glass in our DFT code, once with HSE06 and twice with dielectric-dependent PBE0, 6 runs (105 atoms): 559 to 3,301 s each on 16 vCPUs (Intel Xeon).", "melt and quench of the insulator on the channel with PET-MAD, 10 runs (224 atoms): 444 to 1,572 s each on 16 vCPUs (AMD EPYC, Intel Xeon).", "r²SCAN relaxation of the stack in our DFT code, 10 runs (224 atoms): 157 to 998 s each on 16 vCPUs (AMD EPYC, Intel Xeon)."]}